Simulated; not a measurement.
{"formula": "MgAg2Ga2", "space_group": "C2/m", "property": "orbital make-up of the electronic states", "method": {"name": "r²SCAN, with Löwdin's projections of the states", "program": "our DFT code", "known_error": "In our tests on 61 crystals, our DFT code and VASP agreed within 0.05 eV on a centre and 1 point on a share nine times in ten, but another choice of orbitals often changes a share by 10 to 60% of itself, and typically moves a centre by 0.1 eV, or by 0.3 for an early metal's d and 0.7 for a metal's p."}, "notes": ["Our DFT code projects the states on free atoms' orbitals, made orthogonal by Löwdin's method, and our own script averages over energy, so counts and shares are approximate.", "A shell's centre is the mean energy of the middle 80% of its filled states, over all its element's atoms, and its marks are the means around their 10% and 90% points. Its count includes its share of the bonds, so a formally empty shell has one too.", "Energies are from the Fermi level, and states are counted down to −12 eV, or −17 for Ga 4s and Ga 4p. A shell may have gaps between its marks, so its centre is a mean and needn't be a level. Weight in a distant band can pull a mark far out, and the centre too.", "Densities of states are of both spins, and are converged to about 5%, except beside narrow peaks and in dips. Those at the Fermi level are averaged over about 0.1 eV, so beside a steep edge they take in its tail.", "The rest of the states lies in shells that aren't named, such as most elements' outer s, or in no orbital, as between the atoms. Most metals' empty p shells aren't projected on, so their neighbours' counts and shares take in part of that weight."], "values": {"filled_shells": {"Ag 4d": {"electrons_per_atom": 9.8, "centre_eV": -5.37, "lower_mark_eV": -6.4, "upper_mark_eV": -4.2}, "Ga 4s": {"electrons_per_atom": 1.4, "centre_eV": -6.02, "lower_mark_eV": -9.3, "upper_mark_eV": -1.4}, "Ga 4p": {"electrons_per_atom": 2.5, "centre_eV": -3.36, "lower_mark_eV": -7.4, "upper_mark_eV": -0.5}}, "states_at_the_fermi_level_per_eV_per_atom": 0.31, "mean_states_per_eV_per_atom_in_ranges_from_the_fermi_level": {"−1.5 to 0 eV": 0.32, "−0.3 to 0 eV": 0.31, "0 to 0.3 eV": 0.3, "0 to 1.5 eV": 0.31}, "shares_at_the_fermi_level_percent": {"Ga 4p": 58, "Ga 4s": 13, "Ag 4d": 7, "the rest": 21}, "states_at_the_fermi_level_per_eV_per_atom_of_its_element": {"Ag 4d": 0.057, "Ga 4s": 0.098, "Ga 4p": 0.45}}, "structure": {"cell": {"a": 9.261, "b": 3.137, "c": 6.909, "beta": 118.83}, "sites": [["Mg", "2a", 0, 0, 0], ["Ag", "4i", 0.403, 0, 0.611], ["Ga", "4i", 0.1932, 0, 0.7869]], "relaxed_in": "r²SCAN", "starting_structure": "a calculated one from the Alexandria database"}, "ground_state": {"method": "r²SCAN", "program": "our DFT code", "energy_above_hull_meV_per_atom": 71, "magnetic_order": "none"}, "notes_on_the_results": {"notes": ["Within 1.5 eV of the Fermi level the density of states, per eV and atom and averaged over about 0.1 eV, is highest (0.34) at −0.50 eV. Within 1.5 eV of the Fermi level it is lowest (0.28) at the upper end of that range."]}, "run_times": {"this_property": ["Our DFT code, r²SCAN single point with density of states (5 atoms, 12×12×12 k-mesh, 23×23×23 k-mesh for the density of states): 79 s on 16 vCPUs (Intel Xeon)."]}}